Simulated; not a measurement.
{"material": "A free film of β (C2/m) Ga2O3 with (100) faces, 6 layers of cations thick, in a 2×1 cell, at its crystal's own lattice, with 1 × (H2O taken up) on each face of the cell", "series": ["A free film of β (C2/m) Ga2O3 with (100) faces, 6 layers of cations thick, in a 2×1 cell, at its crystal's own lattice, with n × (H2O taken up) on each face of the cell. What changes is the number n.", "A free film of β (C2/m) Ga2O3 with (100) faces, 6 layers of cations thick, in a 2×1 cell, at its crystal's own lattice, with both faces ended alike. What changes is the ending."], "method": "Plane-wave PAW DFT in VASP 6.6.1, with static nuclei and a 600 eV cutoff, on a neutral periodic film of Ga24O38H4 with 14 Å of vacuum and a dipole correction. It was cut from the crystal's r²SCAN+rVV10 structure (indexed on a cell of 12.246, 3.042 and 5.813 Å at 90.0°, 103.8° and 90.0°), with a face of 6.084 × 5.813 Å at 90.0°. Energies are on a 3×3 k-mesh. Levels are on a 3×4 one with Γ, which can miss a band's edge, and so are HSE06's energies, as differences from r²SCAN+rVV10's. One-shot HSE06 is HSE06's energy and levels on r²SCAN+rVV10's orbitals, without self-consistency. There is no vibrational energy, substrate or electrode. The learned potential PET-MAD, with an electrostatic term of ours, relaxed 620 arrangements of a face on 2 cuts of the crystal, with the inside held, and then 63 whole films. It also relaxed 3 starts made from the forms that like films take at another thickness or strain, in a smaller cell or in a like compound. With steps from PET-MAD, r²SCAN+rVV10 relaxed 3 structures, and this is the lowest that keeps the phase. The others ended +0.03 and +0.03 eV from it. No larger cell was searched, and no other phase unless this film or a like one fell into it. Its cations were cut only as they can be in the face's smallest cell. Every atom was free, with no symmetry. The other functionals' values are single points on that structure and on its crystal's. By our own marks, a film keeps its phase if at most a twentieth of its middle layers' bonds break, as few are new, and as vectors they lie within 0.35 Å of the crystal's on average. A bond that moves by over 1.2 Å counts as broken.", "known_errors": ["r²SCAN+rVV10's adsorption energies of water, with no vibrations, against 10 heats measured on oxides' powders: 39% off on average (our mark is 25%), and 10 are too large in size; the changes between them are 59% off (mark 50%), and 26 of 33 go the right way. This missed our marks.", "r²SCAN+rVV10's adsorption energies of water and ammonia, with no vibrations, against 6 from thermal desorption off single faces of TiO2 and MgO: 24% off on average (our mark is 25%), and 5 are too large in size; the changes between them are 40% off (mark 50%), and 6 of 6 go the right way. This met our marks.", "r²SCAN+rVV10's surface energies with water, against 7 measured on powders: 62% off on average (our mark is 25%), and 0 are too large in size; the changes between them are 92% off (mark 50%), and 13 of 17 go the right way. This missed our marks.", "The crystals' ionisation energies in HSE06, one-shot or self-consistent, against 9 from photoemission on oxides and GaN: 7% off on average (our mark is 10%), and 3 are too large in size; the changes between them are 71% off (mark 50%), and 24 of 27 go the right way. This missed our marks.", "A search with twice the effort, from another seed, found a lower form, by over 0.02 J/m², in 3 of 34 films with an ending or moved ions that keep their phase. The largest gain was 0.09 J/m², or 8% of their mean surface energy.", "The records give the forms so found, but a film with no such start may have missed as much.", "With hydrogen on the faces, the levels depend on which of several nearly tied arrangements is lowest. In 33 of our first 94 watered films with several forms, those within 0.1 eV of each other differed by over 0.5 eV in the vacuum's step, and by up to 1.9 eV, or 30% of an ionisation energy.", "In PBEsol, Quantum ESPRESSO's energies for each area differ from VASP's by 1.1% on average, in 82 of our bare films.", "On average over the 11 of our bare Ga2O3 films that had both, one-shot HSE06 differs from self-consistent HSE06 by 0.3% in the energy for each area, +0.09 eV (+1.2%) in the ionisation energy and +0.02 eV (+0.5%) in the gap."], "thickness_at_the_crystal's_density_nm": 1.78, "r²SCAN+rVV10_phase": "Of the 56 bonds that its middle has as cut, it has broken 0, and it has made 0 new. As vectors they lie 0.02 Å from the crystal's. The coordination there is 4.9. So it keeps its phase.", "energies": {"about": "The film's energy over that of its crystal and the gases, for the area of its two faces, so it's their mean. The cell takes up 2 H2O, as free molecules at 0 K.", "surface_energy_J_per_m2": {"r²SCAN+rVV10": 0.536, "r²SCAN": 0.374, "PBEsol": 0.293, "LDA": 0.348, "one-shot HSE06": 0.316, "spread_as_percent_of_the_main_value": 45}, "the_compound's_usual_phase": "β (C2/m)", "the_film's_energy_over_that_phase's_crystal_and_the_gases_meV_per_cation": {"r²SCAN+rVV10": 98.7, "r²SCAN": 68.7, "PBEsol": 54.0, "LDA": 64.0, "one-shot HSE06": 58.1}, "coverage": "2.83 × (H2O taken up) per nm²", "energy_of_the_change_from_the_bare_film_eV": {"for": "each (H2O taken up)", "r²SCAN+rVV10": -0.777, "r²SCAN": -0.662, "PBEsol": -0.654, "LDA": -0.94, "one-shot HSE06": -0.49, "methods_agree_on_the_sign": "yes"}}, "r²SCAN+rVV10_stress": {"about": "The film's stress beyond its crystal's, as the mean of its two faces. It's positive where a face would shrink, and x is along the cell's first axis.", "surface_stress_N_per_m": {"xx": 2.27, "yy": 1.76, "xy": 0.0}}, "levels_eV": {"the_top's_vacuum_over_the_bottom's": {"r²SCAN+rVV10": 0.01, "r²SCAN": 0.01, "PBEsol": 0.01, "LDA": 0.01}, "about_the_edges": "Against the vacuum beside each face. The film's own edges are its last filled and first empty levels, wherever in the film they lie. The crystal's edges are those of the bulk, placed by the mean potential at the middle layers' cations, so they leave out surface states and confinement.", "the_film's_own_edges": {"r²SCAN+rVV10": {"top": {"ionisation_energy": 6.56, "electron_affinity": 3.59}, "bottom": {"ionisation_energy": 6.55, "electron_affinity": 3.59}, "gap": 2.97}, "one-shot HSE06": {"top": {"ionisation_energy": 7.41, "electron_affinity": 3.28}, "bottom": {"ionisation_energy": 7.4, "electron_affinity": 3.27}, "gap": 4.13}}, "the_crystal's_edges": {"r²SCAN+rVV10": {"top": {"ionisation_energy": 6.55, "electron_affinity": 3.61}, "bottom": {"ionisation_energy": 6.55, "electron_affinity": 3.6}, "gap": 2.94}, "one-shot HSE06": {"top": {"ionisation_energy": 7.4, "electron_affinity": 3.28}, "bottom": {"ionisation_energy": 7.39, "electron_affinity": 3.27}, "gap": 4.12}}, "change_in_the_crystal's_ionisation_energy_from_the_bare_film_as_the_faces'_mean": {"r²SCAN+rVV10": -0.78, "one-shot HSE06": -0.78, "methods_agree_on_the_sign": "yes"}}, "r²SCAN+rVV10_structure": {"about": "Coordinations are Hoppe's effective ones, with their weighted bond lengths. An anion's charge is Bader's, with its hydrogens'. A face's anions are those down to 1.2 Å under its outer layer of cations.", "space_group_within_0.05_A": "P2_1/m", "its_cut_leaves_two_like_faces": true, "the_crystal": {"coordination": 4.9, "bond_A": 1.931, "bader_charge_e": 1.95, "anions": ["8 O on 3 cations at 1.89 Å, -1.30 e", "4 O on 4 cations at 2.01 Å, -1.31 e"]}, "layers_of_cations_from_the_top": {"coordination": [4.7, 4.9, 4.9, 4.9, 4.9, 4.7], "bond_A": [1.932, 1.929, 1.931, 1.931, 1.929, 1.932], "bader_charge_e": [1.93, 1.96, 1.96, 1.96, 1.96, 1.93]}, "spacings_between_them_A": [2.971, 2.951, 2.971, 2.952, 2.971], "their_changes_from_the_crystal's_percent": [0.0, -0.8, 0.0, -0.8, 0.0], "each_face's_anions_and_any_foreign_ones_inside": {"top": ["4 O on 3 cations at 1.95 Å, -1.29 e", "1 OH2 on 1 cation at 2.15 Å, +0.05 e"], "bottom": ["4 O on 3 cations at 1.95 Å, -1.29 e", "1 OH2 on 1 cation at 2.14 Å, +0.05 e"]}, "cell_A": [[6.084, 0.0, 0.0], [0.0, 5.813, 0.0], [0.0, 0.0, 33.9]], "fractional_positions": {"O": "0.5019 0.4358 0.7929; 0.2445 0.2723 0.7352; 0.7574 0.2721 0.7352; 0.2464 0.7106 0.7351; 0.7553 0.7105 0.7351; 0.5009 0.9900 0.6778; 0.0009 0.9887 0.6769; 0.5010 0.4951 0.6732; 0.0011 0.4951 0.6710; 0.7495 0.2140 0.6162; 0.2519 0.2140 0.6162; 0.7494 0.7692 0.6145; 0.2521 0.7692 0.6145; 0.0007 0.9695 0.5606; 0.5007 0.9688 0.5604; 0.0006 0.5222 0.5585; 0.5006 0.5215 0.5585; 0.7506 0.2387 0.5016; 0.2506 0.2387 0.5016; 0.7505 0.7511 0.4984; 0.2505 0.7512 0.4984; 0.0005 0.4684 0.4416; 0.5005 0.4677 0.4416; 0.0005 0.0211 0.4397; 0.5005 0.0203 0.4395; 0.7519 0.2205 0.3855; 0.2492 0.2205 0.3855; 0.7518 0.7756 0.3838; 0.2493 0.7756 0.3838; 0.5007 0.4938 0.3290; 0.0007 0.4937 0.3268; 0.5005 0.0000 0.3231; 0.0005 0.9987 0.3222; 0.7460 0.2776 0.2649; 0.2550 0.2776 0.2649; 0.2570 0.7160 0.2648; 0.7440 0.7160 0.2648; 0.0004 0.5512 0.2071", "H": "0.3760 0.3332 0.7916; 0.6278 0.3333 0.7912; 0.8745 0.6540 0.2085; 0.1264 0.6538 0.2085", "Ga": "0.5007 0.5001 0.7306; 0.0008 0.4933 0.7264; 0.2491 0.9916 0.7085; 0.7526 0.9915 0.7085; 0.7477 0.4913 0.6418; 0.2545 0.4914 0.6418; 0.5006 0.0061 0.6201; 0.0006 0.0075 0.6199; 0.7503 0.7316 0.5554; 0.2508 0.7317 0.5554; 0.5006 0.2448 0.5323; 0.0006 0.2455 0.5323; 0.5005 0.7444 0.4678; 0.0005 0.7451 0.4677; 0.7508 0.2582 0.4447; 0.2502 0.2582 0.4447; 0.5005 0.9823 0.3802; 0.0005 0.9837 0.3799; 0.7541 0.4982 0.3582; 0.2474 0.4983 0.3582; 0.2522 0.9966 0.2915; 0.7487 0.9966 0.2915; 0.5005 0.4947 0.2736; 0.0005 0.4882 0.2694"}}, "run_times": ["a search of the faces with the learned potential PET-MAD, 6 runs (30 to 66 atoms): 122 to 217 s each on 16 vCPUs (AMD EPYC, Intel Xeon).", "relaxations with the learned potential PET-MAD, 3 runs (30 to 66 atoms): 22 to 34 s each on 8 vCPUs (AMD EPYC, Intel Xeon).", "a film's PBEsol single point in Quantum ESPRESSO (30 atoms): 456 s on 16 vCPUs (AMD EPYC).", "a crystal's PBEsol single point in Quantum ESPRESSO (10 atoms): 83 s on 8 vCPUs (AMD EPYC)."]}